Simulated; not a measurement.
{"film": "amorphous Ga–Zn oxide (Ga:Zn = 2:1)", "defect": "one added H", "method": "Plane-wave PAW DFT in VASP 6.6.1, with the potentials In_d, Ga_d_GW, Zn, O and H, at 450 eV, in a periodic amorphous cell of about 72 metal atoms, made self-consistent at the one k-point (¼, ¼, ¼). Each run begins with a rough one in PBEsol, which in a charged cell gives a BRMIX warning, as it starts from neutral atoms. Every run is a single point at a structure that r²SCAN relaxed in our DFT code, in a cell that a learned potential had quenched. A defect's structure is a minimum from a search about one site. It needn't be the lowest there, nor its charge the stable one. The cell has one defect for about 100 O, and a uniform background cancels any charge. Its O are matched to the perfect film's by the least movement, which also names any vacant site, and a distance from the defect is from the nearest of that site and its H. The O K edge is the absorption of X-rays by one O's 1s electron, in the dipole approximation, as the mean of three polarisations. The cell is made self-consistent, without spin, with a whole 1s electron or half of one taken from that O and from the cell, in the meta-GGA r²SCAN or LAK. With that density held, the empty levels are found at four special k-points. A line's energy is its level, plus the cost in total energy of the whole hole in the same functional, plus one constant for each method, which puts crystalline ZnO's highest peak at 537.6 eV, the median of seven published spectra, which span 1.1 eV. Lines are Gaussians, 1 eV wide at half height, and there are no vibrations or excitations of a second electron. Everything is for 528 to 548 eV. The edge is where the cross-section first reaches 0.25 Mb, the mean energy is weighted by it, and a peak is a maximum that stands out by 3% of the highest. An initial-state shift is the depth of r²SCAN's 1s level with no hole, less the mean in the perfect cell. For that, the levels of the half of the atoms that lie furthest from the defect are aligned with the perfect cell's. The O is the hydroxyl's, or at a vacancy the one within 4 Å whose level the vacancy changes most, up or down. It's compared with the O at the same site of the perfect film. A film's spectrum would be the mean over all its O. The initial-state shifts aren't corrected for the charged defect's periodic images or background. In, Ga and Zn count as bonded to O within 2.65, 2.35 and 2.5 Å, and to H within 2.45, 2.2 and 2.25, and H to O within 1.3.", "film's_making": "The film is modelled by 8 cubic, periodic and stoichiometric cells of 168 atoms, with no surface and no hydrogen of their own. A learned potential cooled each from a melt, at 10 K/ps from 1,900 to 700 K, at no pressure. r²SCAN relaxed the cells to zero pressure, though a cube keeps a shear stress of about 1 GPa, and aged them: it put a vacancy (neutral, and +2) or a proton at each O, or a hydride beside each metal atom, relaxed, undid that and relaxed again, and kept any form that was over 0.04 eV lower with no O–O or metal–metal bond. A wider search can still find lower ones. A sputtered or ALD film isn't made so, and its structure may differ.", "known_errors": "At three sites in r²SCAN with a whole hole, a 3×3×3 mesh in place of the four k-points changed the cross-section by 1% on average, and moved the edge and peaks by at most 0.1 eV, though a faint peak can come or go. No larger cell was tried, and no second code has repeated a spectrum.", "lab_check": "Six measured peaks of crystalline β-Ga₂O₃, In₂O₃ and Mg(OH)₂ were compared with our nearest ones. On the scale that we had fixed beforehand, from the highest peaks of ZnO and MgO, r²SCAN's with a whole hole were 1.0 eV off on average, or 30% of the peaks' spacing, which misses our bar of 15%. That matched different peaks of MgO, so after seeing the spectra we set the scale here on ZnO alone. On it the miss is 0.5 eV (15%) with a whole hole in either functional, which is no fresh test. Half a hole does as well on the oxides, but gives no separate first peak in the hydroxide. The heights weren't checked, and we found no measured spectrum of a film like these or of a defect.", "series": "O K edges: added H atoms in amorphous Ga–Zn oxide (Ga:Zn = 2:1)", "cell": {"name": "cell 8, site 160", "atoms_with_no_defect": "Ga48 Zn24 O96", "side_Å": 12.94, "film's_density_g/cm³": 5.08}, "charge": "+1", "hydrogen_is": "a hydroxyl", "atoms_within_4_Å_of_the_defect_or_described_below,_by_their_numbers_in_this_cell,_xyz_in_Å": "H 168: 0.00 0.00 0.00; O 101: -0.46 0.87 -0.03; O 136: 1.06 -1.10 0.53; Ga 20: -1.13 1.17 1.67; Ga 46: 2.29 -0.22 -0.57; O 74: 1.50 0.66 -1.94; Ga 6: 0.43 2.10 -1.47; Zn 69: -0.41 -2.57 0.17; Zn 58: 1.22 -1.36 2.43; O 100: -1.71 -2.26 -1.19; O 82: 0.27 1.51 2.81; O 167: -1.19 -2.47 1.95; O 99: -2.51 0.21 2.36; O 143: 1.54 3.10 -0.28; O 139: -1.58 2.91 1.17; O 133: -1.27 2.64 -1.95; O 160: 0.50 -2.08 -2.96; Zn 60: 0.87 -0.34 -3.61; O 119: 3.65 0.82 0.12; Ga 14: -2.44 2.81 -0.56; O 151: 3.21 -1.73 -1.02; Ga 28: -2.78 -1.60 2.07; Zn 50: 1.06 3.09 1.99; O 91: 1.07 -3.74 -0.20; Ga 0: 2.66 -2.93 0.31; O 125: -3.66 1.52 -0.20", "O": "atom 101", "is": "a hydroxyl's O", "neighbours_(and_how_many_O_each_metal_has)": "Ga at 1.85 Å (4 O), Ga at 2.09 Å (5 O); H at 0.987 Å", "from_the_defect_Å": 0.99, "in_the_perfect_film": "Ga at 1.82 Å (4 O), Ga at 1.89 Å (5 O), Ga at 2.00 Å (5 O)", "moved_from_there_Å": 0.85, "initial-state_shift_in_r²SCAN_eV": 0.4, "of_which_the_change_from_the_perfect_film_eV": 0.62, "absorption_in_the_perfect_film": {"cross-section_in_Mb_at_every_0.5_eV_from_528_eV": {"r²SCAN, whole hole": "0.00 0.00 0.00 0.00 0.00 0.00 0.01 0.05 0.16 0.34 0.57 0.78 0.93 1.00 0.89 0.70 0.63 0.58 0.54 0.62 0.71 0.68 0.61 0.61 0.69 0.83 0.85 0.75 0.67 0.62 0.61 0.56 0.48 0.44 0.44 0.44 0.43 0.44 0.41 0.38 0.38", "r²SCAN, half a hole": "0.00 0.00 0.00 0.00 0.00 0.00 0.02 0.06 0.15 0.30 0.47 0.68 0.89 0.99 0.91 0.79 0.70 0.60 0.61 0.71 0.75 0.74 0.70 0.69 0.79 0.93 0.97 0.90 0.83 0.82 0.83 0.75 0.64 0.61 0.55 0.53 0.55 0.53 0.48 0.47 0.46", "LAK, whole hole": "0.00 0.00 0.00 0.00 0.00 0.00 0.02 0.08 0.20 0.38 0.59 0.78 0.90 0.95 0.85 0.69 0.60 0.52 0.50 0.58 0.66 0.64 0.58 0.59 0.70 0.82 0.80 0.70 0.64 0.61 0.60 0.56 0.49 0.46 0.45 0.44 0.43 0.43 0.40 0.38 0.37"}, "peaks_in_eV_(and_Mb)": {"r²SCAN, whole hole": "534.5 (1.00), 538.1 (0.72), 540.8 (0.86)", "r²SCAN, half a hole": "534.5 (0.99), 538.1 (0.75), 540.9 (0.97)", "LAK, whole hole": "534.4 (0.95), 538.1 (0.67), 540.6 (0.83)"}, "edge_eV": {"r²SCAN, whole hole": 532.27, "r²SCAN, half a hole": 532.36, "LAK, whole hole": 532.14}, "mean_energy_eV": {"r²SCAN, whole hole": 539.35, "r²SCAN, half a hole": 539.79, "LAK, whole hole": 539.34}}, "absorption_with_the_defect": {"cross-section_in_Mb_at_every_0.5_eV_from_528_eV": {"r²SCAN, whole hole": "0.00 0.00 0.00 0.00 0.00 0.00 0.00 0.00 0.01 0.05 0.14 0.30 0.50 0.67 0.69 0.65 0.60 0.68 0.87 0.99 1.08 1.05 0.92 0.89 0.95 1.09 1.24 1.07 0.73 0.55 0.51 0.51 0.44 0.38 0.38 0.35 0.31 0.27 0.27 0.31 0.33", "r²SCAN, half a hole": "0.00 0.00 0.00 0.00 0.00 0.00 0.00 0.00 0.02 0.06 0.13 0.24 0.38 0.52 0.61 0.56 0.53 0.68 0.79 0.77 0.81 0.83 0.81 0.80 0.81 0.99 1.35 1.57 1.38 1.06 0.92 0.76 0.59 0.56 0.56 0.51 0.41 0.35 0.38 0.41 0.38", "LAK, whole hole": "0.00 0.00 0.00 0.00 0.00 0.00 0.00 0.00 0.01 0.05 0.13 0.28 0.46 0.63 0.68 0.65 0.63 0.73 0.90 1.00 1.02 0.96 0.86 0.85 0.91 1.02 1.19 1.08 0.75 0.56 0.52 0.53 0.47 0.39 0.37 0.34 0.30 0.27 0.26 0.30 0.34"}, "peaks_in_eV_(and_Mb)": {"r²SCAN, whole hole": "534.8 (0.70), 538.1 (1.09), 541.0 (1.24)", "r²SCAN, half a hole": "535.1 (0.61), 541.5 (1.57)", "LAK, whole hole": "534.9 (0.68), 537.9 (1.02), 541.1 (1.20)"}, "edge_eV": {"r²SCAN, whole hole": 533.38, "r²SCAN, half a hole": 533.55, "LAK, whole hole": 533.43}, "mean_energy_eV": {"r²SCAN, whole hole": 539.73, "r²SCAN, half a hole": 540.52, "LAK, whole hole": 539.75}}, "change_from_the_perfect_film_eV": {"edge": {"r²SCAN, whole hole": 1.1, "r²SCAN, half a hole": 1.19, "LAK, whole hole": 1.28}, "mean energy": {"r²SCAN, whole hole": 0.38, "r²SCAN, half a hole": 0.73, "LAK, whole hole": 0.41}}, "run_times": ["r²SCAN ground state, with core levels and field gradients, in VASP, 2 runs (168 to 169 atoms): 588 to 736 s each on 16 vCPUs (AMD EPYC).", "r²SCAN single point with a core hole, and its absorption at that density, in VASP, 2 runs (168 to 169 atoms): 1,965 to 2,867 s each on 16 vCPUs (AMD EPYC).", "r²SCAN single point with half a core hole, and its absorption at that density, in VASP, 2 runs (168 to 169 atoms): 1,914 to 2,235 s each on 16 vCPUs (AMD EPYC).", "LAK single point with a core hole, and its absorption at that density, in VASP, 2 runs (168 to 169 atoms): 1,944 to 2,169 s each on 16 vCPUs (AMD EPYC).", "LAK ground state, with core levels and field gradients, in VASP, 2 runs (168 to 169 atoms): 568 to 845 s each on 16 vCPUs (AMD EPYC)."]}